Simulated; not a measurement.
{"material": "Ru(0001) on WSi₂(001) (molybdenum disilicide structure)", "family": "metal films on ceramics with which they would react", "design": {"metal": "Ru(0001)", "substrate": "WSi2(001)"}, "interface": "Ru(0001) on WSi₂(001) (molybdenum disilicide structure)", "metal_structure": "hcp", "model": "A clean film on a clean face, at 0 K. It is strained to a common cell with at least six of its atoms to a layer, and never to a smaller one or a multiple of that, even where the two lattices match, so it usually meets the face at many different sites. The work of adhesion is the work to part them, or twice the metal's surface energy if that is less. The contact angle follows from it by the Young–Dupré equation.", "method": "r²SCAN+rVV10 with PAW at 450 eV, in the DFT code. The learned potential PET-MAD searched for the face's reconstruction and the film's placing, and DFT relaxed the lowest that it found, with the ceramic's lower half held and the film's outer layers rigid. There is no dipole correction. Each material's crystal and surface energy, and an insulator's band edges, were calculated once beforehand, and aren't among this design's timed runs.", "check_against_measurements": {"summary": "This method failed its check. On 45 pairs that would react, changes in the work of adhesion were 1.3 J/m² from those of liquid drops, mostly read at second hand, where 0.45 was allowed and predicting none gives 0.94. Under half of the large changes had the right sign. The drops' works were divided by 0.78, for temperature. A real drop lies on the products of its reaction, while this film lies on the unreacted crystal. The angle was not scored, and the height and any barrier are unchecked.", "properties": {}}, "work_of_adhesion_J_per_m2": 4.85, "work_to_part_J_per_m2": 4.85, "work_to_part_before_sides_relax_J_per_m2": 5.14, "work_to_part_by_PET_MAD_J_per_m2": 3.69, "given_back_as_sides_relax_J_per_m2": {"film": 0.27, "ceramic": 0.02}, "contact_angle_degrees": 60, "metal_surface_energy_J_per_m2": 3.24, "ceramic_surface_energy_mean_of_both_faces_J_per_m2": 2.97, "first_layer_above_highest_ceramic_atom_angstrom": 1.89, "first_layer_to_nearest_ceramic_atom": {"Ru–Si": {"least_angstrom": 2.32, "mean_angstrom": 2.35, "film_atoms": 12, "film_atoms_near_the_least": 12, "near_means_within_angstrom": 0.35}, "Ru–W": {"least_angstrom": 3.28, "mean_angstrom": 3.4, "film_atoms": 12, "film_atoms_near_the_least": 12, "near_means_within_angstrom": 0.35}}, "in_the_top_angstrom_of_a_cell_of_the_bare_face": "1 Si", "area_angstrom2": 71.9, "film_principal_strains": [0.0176, -0.064], "angle_as_laid_between_film_shortest_in_plane_bond_and_face_shortest_repeat_degrees": 11.3, "k_mesh": [4, 3, 1], "crystals": ["WSi₂ is indexed in I4/mmm, with a = 3.205 Å, c = 7.796 Å, as DFT relaxed it. It started from the Crystallography Open Database's entry 1532195, which PET-MAD relaxed first."], "structure_relaxed_by_PET_MAD": {"cell_angstrom": [[3.205, 6.411, 0.0], [-9.616, 3.205, 0.0], [0.0, 0.0, 29.644]], "elements": ["Si", "Si", "Si", "Si", "Si", "Si", "Si", "W", "W", "W", "W", "W", "W", "W", "Si", "Si", "Si", "Si", "Si", "Si", "Si", "Si", "Si", "Si", "Si", "Si", "Si", "Si", "W", "W", "W", "W", "W", "W", "W", "Si", "Si", "Si", "Si", "Si", "Si", "Si", "Si", "Si", "Si", "Si", "Si", "Si", "Si", "W", "W", "W", "W", "W", "W", "W", "Si", "Si", "Si", "Si", "Si", "Si", "Si", "Ru", "Ru", "Ru", "Ru", "Ru", "Ru", "Ru", "Ru", "Ru", "Ru", "Ru", "Ru", "Ru", "Ru", "Ru", "Ru", "Ru", "Ru", "Ru", "Ru", "Ru", "Ru", "Ru", "Ru", "Ru", "Ru", "Ru", "Ru", "Ru", "Ru", "Ru", "Ru", "Ru", "Ru", "Ru", "Ru", "Ru", "Ru", "Ru", "Ru", "Ru", "Ru", "Ru", "Ru", "Ru", "Ru", "Ru", "Ru"], "positions_angstrom": [[-4.808, 4.808, 5.5], [-4.808, 8.013, 5.5], [-1.603, 4.808, 5.5], [-1.603, 8.013, 5.5], [-8.014, 4.808, 5.5], [1.602, 4.808, 5.5], [-1.603, 1.603, 5.5], [-6.411, 3.206, 6.761], [-6.411, 6.411, 6.761], [-3.206, 3.206, 6.761], [-3.206, 6.411, 6.761], [-0.0, 0.0, 6.761], [-0.0, 3.206, 6.761], [-0.0, 6.411, 6.761], [-4.808, 4.808, 8.028], [-4.808, 8.014, 8.028], [-1.603, 4.808, 8.028], [-4.808, 1.603, 8.028], [-8.014, 4.808, 8.028], [1.603, 4.808, 8.028], [-1.603, 1.603, 8.028], [-6.411, 3.206, 9.328], [-6.411, 6.411, 9.328], [-3.205, 3.206, 9.328], [-3.205, 6.411, 9.328], [-0.0, 0.0, 9.328], [0.0, 3.206, 9.328], [0.0, 6.411, 9.328], [-4.808, 4.808, 10.631], [-4.808, 8.014, 10.631], [-1.603, 4.808, 10.631], [-4.808, 1.603, 10.631], [-8.014, 4.808, 10.631], [1.603, 4.808, 10.631], [-1.603, 1.603, 10.631], [-6.407, 3.201, 11.928], [-6.41, 6.41, 11.922], [-3.202, 3.204, 11.934], [-3.203, 6.407, 11.93], [-0.0, 0.003, 11.931], [0.004, 3.211, 11.927], [0.002, 6.409, 11.939], [-4.806, 4.786, 13.236], [-4.805, 8.011, 13.23], [-1.599, 4.808, 13.25], [-1.604, 8.012, 13.252], [-8.016, 4.802, 13.231], [1.615, 4.837, 13.252], [-1.598, 1.595, 13.249], [-6.435, 3.19, 14.52], [-6.402, 6.405, 14.473], [-3.211, 3.195, 14.52], [-3.211, 6.396, 14.516], [3.222, 6.422, 14.531], [0.015, 3.22, 14.504], [0.011, 6.423, 14.548], [-4.831, 4.778, 15.752], [-4.835, 7.954, 15.741], [-1.589, 4.806, 15.769], [-1.699, 7.999, 15.766], [-7.965, 4.903, 15.745], [1.581, 4.762, 15.791], [-1.503, 1.656, 15.761], [3.703, 11.941, 17.752], [1.869, 9.916, 17.694], [0.003, 8.119, 17.359], [1.302, 12.692, 17.575], [-0.492, 10.78, 17.772], [-2.435, 9.009, 17.777], [-1.04, 13.429, 17.791], [-2.955, 11.638, 17.656], [-4.818, 9.678, 17.353], [-3.436, 14.274, 17.702], [-5.384, 12.47, 17.68], [2.453, 7.297, 17.849], [0.954, 6.927, 19.859], [2.292, 11.456, 19.848], [0.43, 9.552, 19.846], [-1.422, 7.726, 19.822], [-0.08, 12.246, 19.87], [-1.974, 10.42, 19.835], [-3.847, 8.522, 19.852], [-2.517, 13.058, 19.834], [-4.388, 11.18, 19.825], [-6.218, 9.289, 19.88], [-4.909, 13.883, 19.827], [2.845, 8.785, 19.874], [3.756, 11.83, 22.016], [1.886, 9.96, 22.016], [0.016, 8.091, 22.016], [1.352, 12.632, 22.016], [-0.518, 10.762, 22.016], [-2.388, 8.892, 22.016], [-1.052, 13.433, 22.016], [-2.922, 11.563, 22.016], [-4.792, 9.693, 22.016], [-3.456, 14.234, 22.016], [-5.326, 12.365, 22.016], [2.42, 7.289, 22.016], [0.996, 6.933, 24.144], [2.331, 11.474, 24.144], [0.462, 9.604, 24.144], [-1.408, 7.734, 24.144], [-0.073, 12.276, 24.144], [-1.942, 10.406, 24.144], [-3.812, 8.536, 24.144], [-2.477, 13.077, 24.144], [-4.347, 11.207, 24.144], [-6.216, 9.337, 24.144], [-4.881, 13.878, 24.144], [2.866, 8.803, 24.144]]}, "structure_relaxed_by_DFT": {"cell_angstrom": [[3.205, 6.411, 0.0], [-9.616, 3.205, 0.0], [0.0, 0.0, 29.644]], "elements": ["Si", "Si", "Si", "Si", "Si", "Si", "Si", "W", "W", "W", "W", "W", "W", "W", "Si", "Si", "Si", "Si", "Si", "Si", "Si", "Si", "Si", "Si", "Si", "Si", "Si", "Si", "W", "W", "W", "W", "W", "W", "W", "Si", "Si", "Si", "Si", "Si", "Si", "Si", "Si", "Si", "Si", "Si", "Si", "Si", "Si", "W", "W", "W", "W", "W", "W", "W", "Si", "Si", "Si", "Si", "Si", "Si", "Si", "Ru", "Ru", "Ru", "Ru", "Ru", "Ru", "Ru", "Ru", "Ru", "Ru", "Ru", "Ru", "Ru", "Ru", "Ru", "Ru", "Ru", "Ru", "Ru", "Ru", "Ru", "Ru", "Ru", "Ru", "Ru", "Ru", "Ru", "Ru", "Ru", "Ru", "Ru", "Ru", "Ru", "Ru", "Ru", "Ru", "Ru", "Ru", "Ru", "Ru", "Ru", "Ru", "Ru", "Ru", "Ru", "Ru", "Ru", "Ru"], "positions_angstrom": [[-4.808, 4.808, 5.5], [-4.808, 8.013, 5.5], [-1.603, 4.808, 5.5], [-1.603, 8.013, 5.5], [-8.014, 4.808, 5.5], [1.602, 4.808, 5.5], [-1.603, 1.603, 5.5], [-6.411, 3.206, 6.761], [-6.411, 6.411, 6.761], [-3.206, 3.206, 6.761], [-3.206, 6.411, 6.761], [-0.0, 0.0, 6.761], [-0.0, 3.206, 6.761], [-0.0, 6.411, 6.761], [-4.808, 4.808, 8.028], [-4.808, 8.014, 8.028], [-1.603, 4.808, 8.028], [-4.808, 1.603, 8.028], [-8.014, 4.808, 8.028], [1.603, 4.808, 8.028], [-1.603, 1.603, 8.028], [-6.411, 3.206, 9.328], [-6.411, 6.411, 9.328], [-3.205, 3.206, 9.328], [-3.205, 6.411, 9.328], [0.0, 0.0, 9.328], [0.0, 3.206, 9.328], [0.0, 6.411, 9.328], [-4.808, 4.808, 10.631], [-4.808, 8.014, 10.631], [-1.603, 4.808, 10.631], [-4.808, 1.603, 10.631], [-8.014, 4.808, 10.631], [1.603, 4.808, 10.631], [-1.603, 1.603, 10.631], [-6.409, 3.204, 11.93], [-6.413, 6.408, 11.926], [-3.204, 3.203, 11.937], [-3.204, 6.408, 11.93], [0.002, 0.001, 11.934], [0.004, 3.211, 11.927], [-0.002, 6.409, 11.934], [-4.811, 4.796, 13.233], [-4.803, 8.008, 13.226], [-1.602, 4.807, 13.235], [-1.608, 8.018, 13.244], [-8.022, 4.806, 13.231], [1.612, 4.826, 13.238], [-1.595, 1.597, 13.237], [-6.426, 3.189, 14.518], [-6.405, 6.408, 14.499], [-3.209, 3.203, 14.542], [-3.205, 6.399, 14.512], [3.217, 6.42, 14.532], [0.006, 3.212, 14.508], [0.013, 6.419, 14.523], [-4.84, 4.795, 15.74], [-4.817, 7.978, 15.734], [-1.578, 4.841, 15.75], [-1.681, 7.999, 15.776], [-7.986, 4.889, 15.749], [1.557, 4.776, 15.767], [-1.543, 1.632, 15.75], [3.698, 11.932, 17.729], [1.857, 9.94, 17.652], [-0.006, 8.145, 17.484], [1.281, 12.704, 17.569], [-0.522, 10.8, 17.764], [-2.455, 9.012, 17.75], [-1.064, 13.444, 17.776], [-2.961, 11.658, 17.661], [-4.838, 9.687, 17.418], [-3.462, 14.274, 17.687], [-5.397, 12.488, 17.668], [2.429, 7.325, 17.822], [0.928, 6.931, 19.841], [2.272, 11.457, 19.849], [0.407, 9.57, 19.827], [-1.445, 7.732, 19.829], [-0.104, 12.263, 19.866], [-1.998, 10.423, 19.831], [-3.867, 8.524, 19.847], [-2.542, 13.061, 19.837], [-4.402, 11.194, 19.84], [-6.244, 9.314, 19.858], [-4.927, 13.891, 19.828], [2.824, 8.796, 19.863], [3.73, 11.841, 21.982], [1.86, 9.971, 21.982], [-0.01, 8.101, 21.982], [1.326, 12.642, 21.982], [-0.544, 10.773, 21.982], [-2.414, 8.903, 21.982], [-1.078, 13.444, 21.982], [-2.948, 11.574, 21.982], [-4.818, 9.704, 21.982], [-3.482, 14.245, 21.982], [-5.352, 12.375, 21.982], [2.394, 7.3, 21.982], [0.969, 6.944, 24.11], [2.305, 11.485, 24.11], [0.435, 9.615, 24.11], [-1.435, 7.745, 24.11], [-0.099, 12.286, 24.11], [-1.969, 10.416, 24.11], [-3.839, 8.547, 24.11], [-2.503, 13.088, 24.11], [-4.373, 11.218, 24.11], [-6.243, 9.348, 24.11], [-4.907, 13.889, 24.11], [2.839, 8.814, 24.11]]}, "notes_on_the_results": {"warnings": ["By PET-MAD's energies of known phases, these two would react, by 0.34 eV an atom. This is their contact before any new phase has grown."]}, "run_times": ["search of a film's placings with PET-MAD (111 atoms): 97 s on 16 vCPUs (AMD EPYC).", "r²SCAN+rVV10 relaxation of a slab, 5 runs (48 to 111 atoms): 34 to 549 s each on 16 vCPUs (AMD EPYC, Intel Xeon)."]}